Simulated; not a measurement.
{"formula": "GdSiO3(OH)", "space_group": "P2_1/c", "property": "band gap", "method": {"name": "HSE06, without phonons or spin–orbit coupling", "program": "dft", "known_error": "In our tests on 19 crystals other than halides to which it gave over 6 eV, HSE06 missed the measured gap, mostly an edge of absorption, by 0.65 eV on average, and was usually too narrow."}, "notes": ["HSE06 with spin–orbit coupling isn't set up here for magnets.", "Coordinates of k are in the reciprocal axes of the conventional cell.", "The remaining notes are on the crystal's structure and ground state.", "r²SCAN can choose the wrong magnetic order, or give one to a crystal that really has none."], "structure": {"cell": {"a": 7.911, "b": 6.396, "c": 6.938, "beta": 113.55}, "sites": [["Gd", "4e", 0.2175, 0.1345, 0.1126], ["H", "4e", 0.452, 0.6801, 0.8735], ["Si", "4e", 0.2414, 0.6116, 0.1297], ["O", "4e", 0.0872, 0.7072, 0.5508], ["O", "4e", 0.2221, 0.0546, 0.7945], ["O", "4e", 0.2711, 0.0296, 0.4519], ["O", "4e", 0.4436, 0.7425, 0.2492]], "relaxed_in": "r²SCAN", "starting_structure": "a calculated one from the Open Quantum Materials Database"}, "values": {"band_gap_eV": 6.44, "gap_type": "indirect", "valence_top_at": "zone-boundary point k = (0, 0.5, 0)", "conduction_bottom_at": "Γ", "least_direct_gap_eV": 6.83, "least_direct_gap_at": "Γ", "band_gap_with_spin_orbit_eV": null}, "ground_state": {"method": "r²SCAN", "program": "dft", "energy_above_hull_meV_per_atom": 22, "band_gap_eV": 4.88, "magnetic_order": "antiferromagnetic"}, "run_times": {"this_property": ["HSE06 single point with band energies (28 atoms, 3×3×3 k-mesh, bands at 8 k-points, spin-polarised): 2.0 min on 16 vCPUs (Intel Xeon)."]}}